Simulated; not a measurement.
{"material": "amorphous Zr₇₆Ba₁₇Ti₇ oxide", "nominal_atomic_percent": {"Ba": 6.01, "O": 64.66, "Ti": 2.47, "Zr": 26.86}, "how_its_cells_were_made": "The learned potential PET-MAD-S 1.6 cooled 6 melts of about 100 atoms (starting temperature 3800 to 4200 K) at 83 to 92 K/ps, with its pressure corrected to DFT's, to 45% of their starting temperature, and then to 300 K in a few ps. VASP, in r²SCAN+rVV10 without spin, then relaxed each glass's atoms and volume at 0 K. Springs kept the hot anions from pairing. So fast a quench leaves more disorder than a real glass has, and the composition may really crystallise or unmix.", "cell": "Number 1 of 6. One cell's values scatter about the glass's.", "atoms_in_the_cell": {"Ba": 6, "O": 64, "Ti": 2, "Zr": 27}, "structure": {"method": "A learned potential's quench, last relaxed in r²SCAN+rVV10 by our DFT code.", "cubic_cell_side_angstrom": 11.081, "positions_angstrom": {"Ba": [[5.6, 9.06, 10.73], [10.61, 1.77, 6.31], [6.27, 4.69, 10.69], [6.61, 3.73, 4.02], [9.65, 5.86, 0.87], [4.47, 3.31, 7.72]], "O": [[8.2, 7.26, 4.34], [9.6, 3.49, 1.87], [1.02, 10.92, 4.95], [5.36, 10.51, 2.25], [8.36, 5.73, 9.76], [7.83, 10.94, 0.29], [6.81, 0.27, 6.02], [5.45, 0.7, 10.4], [9.22, 4.08, 4.87], [8.99, 8.77, 8.77], [4.92, 7.77, 3.47], [7.28, 2.37, 0.42], [9.77, 1.73, 10.52], [0.03, 6.52, 9.64], [2.93, 10.48, 10.93], [10.04, 8.29, 2.4], [10.53, 9.77, 7.03], [5.74, 5.91, 5.53], [4.75, 10.41, 4.85], [10.62, 6.14, 6.94], [4.35, 5.04, 3.41], [8.11, 6.32, 6.9], [0.4, 3.65, 8.2], [4.43, 2.5, 1.54], [7.8, 7.88, 0.77], [4.2, 0.83, 7.51], [0.86, 3.97, 0.01], [6.75, 2.77, 8.72], [9.85, 11.02, 2.12], [1.76, 3.48, 2.78], [9.07, 0.47, 8.31], [1.45, 9.38, 9.07], [7.44, 5.46, 2.33], [2.11, 2.37, 6.0], [1.98, 7.29, 6.84], [2.44, 8.56, 4.43], [1.33, 9.52, 2.24], [4.34, 2.45, 4.82], [2.58, 2.11, 9.99], [2.3, 6.24, 3.59], [2.91, 7.44, 10.23], [3.41, 8.38, 1.49], [3.22, 5.09, 6.03], [2.7, 10.24, 6.78], [10.62, 5.88, 3.39], [1.05, 1.43, 1.14], [5.37, 6.5, 8.42], [6.69, 10.53, 8.43], [6.86, 8.71, 6.58], [0.81, 4.37, 5.22], [10.7, 1.82, 3.76], [1.31, 6.87, 1.14], [7.64, 9.29, 2.9], [4.52, 8.02, 6.49], [2.83, 0.48, 3.28], [5.4, 6.68, 1.04], [3.28, 4.83, 0.5], [2.66, 5.39, 8.63], [4.17, 9.38, 8.68], [0.82, 0.73, 8.66], [8.77, 10.26, 4.99], [10.78, 8.07, 4.85], [10.72, 9.43, 10.96], [7.26, 1.29, 2.91]], "Ti": [[9.16, 8.76, 3.99], [6.33, 6.92, 6.86]], "Zr": [[2.83, 0.02, 9.0], [3.63, 6.3, 1.85], [5.78, 1.14, 1.18], [1.77, 8.92, 0.14], [9.01, 1.68, 1.33], [0.74, 0.39, 2.84], [3.85, 6.81, 4.94], [10.85, 3.78, 3.43], [3.49, 7.42, 8.25], [10.62, 10.18, 9.04], [1.68, 5.71, 10.4], [7.36, 1.16, 9.52], [2.56, 2.82, 0.92], [9.0, 9.48, 1.0], [1.16, 9.18, 6.09], [9.37, 6.77, 8.55], [9.55, 5.96, 5.24], [0.46, 2.44, 9.78], [1.29, 5.14, 7.02], [6.76, 10.81, 4.05], [0.87, 7.59, 3.13], [8.27, 10.11, 7.07], [3.04, 0.77, 5.4], [6.77, 7.23, 2.47], [5.18, 10.11, 6.97], [2.92, 3.82, 4.45], [3.62, 9.66, 3.03]]}}, "density": {"method": "The volume that VASP's r²SCAN+rVV10 gave after the learned potential's quench.", "known_error": "It was 4% from the measured density (root mean square) in 45 oxide glasses and dense films.", "g_per_cm3": 5.38}, "thermal_conductivity": {"method": "Calculated by the harmonic theory of Allen and Feldman, in r²SCAN+rVV10 without spin, by our plane-wave PAW DFT code. That relaxed the cell's atoms again at its volume, to 0.003 eV/Å, and found its force constants by perturbation theory, at 500 eV and Γ. They were interpolated to 4×4×4 wavevectors, with the long-ranged forces of the Born charges. A mode's diffusivity sums its couplings to the others by the heat flux, and we gave that sum's delta function a Gaussian's standard deviation of 1.1 meV, which is four spacings of the lower half of the modes. The modes have Bose–Einstein statistics, and the structure is frozen at every temperature. Anharmonicity, the long free paths of sound waves, any electrons' heat and a film's interfaces are left out.", "known_error": "It usually reads low, and it failed its check on films. For about 55 bulk oxide glasses at room temperature, it gave a median 0.8 of the measured value, and 0.65 to 1.1 for eight in ten. About a quarter of those were measured as diffusivities, which we multiplied by our own heat capacities. For 19 oxide and nitride films the median was 0.8 too, but that range was 0.5 to 1.6, and it predicted the changes between one laboratory's films no better than assuming none. In–Zn and In–Ga–Zn oxides read 0.45 to 0.75, and no oxide of Hf or Zr could be checked. Other temperatures are nearly unchecked, and the cold values can be much lower still, as Si₃N₄'s was at 100 K.", "at_300_k_w_per_m_k": 0.803, "along_x_y_and_z_at_300_k_w_per_m_k": [0.844, 0.725, 0.841], "by_temperature_w_per_m_k": {"100 K": 0.391, "150 K": 0.551, "200 K": 0.666, "250 K": 0.747, "300 K": 0.803, "400 K": 0.873, "500 K": 0.91, "600 K": 0.933}}, "dielectric_response": {"method": "Perturbation theory in r²SCAN+rVV10 by our DFT code, on a shifted 2×2×2 mesh, with the ions' part from the harmonic modes at Γ. One soft mode can dominate that part in a cell.", "known_error": "These weren't themselves checked against measurements. In 356 oxide cells both constants were a median 2% above those of a method in VASP, whose static constant erred by about 25% against measured oxides. That one was 1.6 to 1.8 times too high for five of nine films with much La or Zr, and only 0.4 to 0.6 of the four highest measured constants, those of Nb₂O₅, SrTa₂O₆, LaLuO₃ and a bismuth borate.", "electronic_dielectric_constant": 4.34, "static_dielectric_constant": 19.5, "mean_born_charges_e": {"Ba": 2.88, "O": -2.5, "Ti": 4.3, "Zr": 4.97}}, "run_times": ["r²SCAN+rVV10 relaxation, perturbation theory with a field and Allen–Feldman sums in our DFT code (99 atoms): 657 s on 16 vCPUs (AMD EPYC)."]}